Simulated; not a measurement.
{"formula": "CdO", "space_group": "Fm-3m", "property": "relaxed structure and ground state", "method": {"name": "r²SCAN0", "program": "dft", "in_general": "The crystal is relaxed with density functional theory in a plane-wave PAW code, using r²SCAN0, a hybrid of r²SCAN with a quarter of exact exchange, with spin. DFT starts from a learned potential's guess (PET-MAD or PET-OMat) where that lies near the starting structure, and from the starting structure too where the guess goes far. A few collinear magnetic orders are tried wherever a moment survives, and the relaxation keeps the starting symmetry unless such an order lowers it. All this is at 0 K, for perfectly ordered crystals, without zero-point energy, spin–orbit coupling, a Hubbard U or long-range dispersion forces. Here r²SCAN relaxes each crystal first and searches its magnetic orders. r²SCAN0 then relaxes it again on a coarser k-mesh, and its energy is corrected to the usual mesh by the change that r²SCAN shows between the two. In HSE06, where we tested it, that leaves an error of about 2 meV per atom in an insulator, and up to 20 in a metal. Where both functionals give a crystal no moments and a gap of over 0.15 eV, and r²SCAN shows that the coarser mesh displaces its structure, that is corrected in the same way."}, "structure": {"cell": {"a": 4.674}, "sites": [["Cd", "4a", 0, 0, 0], ["O", "4b", 0.5, 0.5, 0.5]], "relaxed_in": "r²SCAN0", "starting_structure": "a measured one from the Crystallography Open Database", "before_relaxation": {"space_group": "Fm-3m", "cell": {"a": 4.696}, "sites": [["Cd", "4a", 0, 0, 0], ["O", "4b", 0.5, 0.5, 0.5]]}}, "values": {"volume_Å3_per_atom": 12.77, "density_g_per_cm3": 8.35, "formation_energy_eV_per_atom": -1.234, "band_gap_eV": 2.02, "least_direct_gap_eV": 3.47, "magnetic_order": "none"}, "measured": ["Measured at an unlisted temperature: a = 4.696 Å (Zhang, Physics and Chemistry of Minerals, 1999; COD 9006671). The relaxed volume is 1.4% smaller."], "notes_on_the_results": {"notes": ["Relaxed CdO: space group Fm-3m, 2 atoms in the primitive cell, 12.77 Å³ per atom, 8.35 g/cm³", "Neighbours: Cd has 6 O at 2.34 Å [CdO₆ octahedron]. O has 6 Cd at 2.34 Å. The shortest Cd–Cd distance is 3.31 Å.", "Formation energy: −1.234 eV per atom, from hcp Cd (space group P6_3/mmc) and O₂ molecules.", "Magnetism: no moments. No lower state with moments came from a search in r²SCAN.", "r²SCAN had relaxed the crystal to 13.03 Å³ per atom.", "Band gap (r²SCAN0): 2.02 eV, indirect, from L to Γ. The least direct gap is 3.47 eV, at Γ. On this structure r²SCAN's gap is 0.14 eV, and its least direct gap is 1.58 eV."]}, "run_times": {"this_calculation": ["r²SCAN single point, 7 runs (2 atoms): from 1 s (7×7×7 k-mesh, spin-polarised) to 7 s (20×20×20 k-mesh) on 4 vCPUs, summing to 19 s.", "r²SCAN relaxation, 2 runs (2 atoms, 3 steps): 2 s (9×9×9 k-mesh) and 5 s (20×20×20 k-mesh) on 4 vCPUs (Intel Xeon).", "r²SCAN0 relaxation (2 atoms, 12×12×12 k-mesh, 4 steps): 3.0 min on 16 vCPUs (Intel Xeon).", "r²SCAN single point with band energies, 2 runs (2 atoms, 10×10×10 k-mesh): 2 s (bands at 145 k-points) and 2 s (bands at 5 k-points) on 4 vCPUs (Intel Xeon).", "r²SCAN0 single point (2 atoms, 8×8×8 k-mesh): 3 s on 16 vCPUs (Intel Xeon).", "Together these used 51 vCPU-minutes."]}}